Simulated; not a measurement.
{"formula": "BaLa2", "space_group": "I4/mmm", "property": "Bader charges", "method": {"name": "r²SCAN, with Bader's analysis of the density", "program": "our DFT code", "known_error": "In our tests on over 100 crystals, our DFT code's and VASP's mean charges of an element differed by 0.01 e in the median, and by about 0.3 e at most, in perchlorates, where our DFT code's match a calculation with all the electrons."}, "notes": ["A Bader charge is not an oxidation state: in a salt it's usually smaller, and in an alloy it also counts how the atoms share the space.", "Our own script averages the atoms' charges, and gives any maximum of the density on a bond between two like atoms of a non-metal or metalloid to those atoms."], "caution": "Some of these results are doubtful; see the notes after them.", "structure": {"cell": {"a": 3.87, "c": 17.765}, "sites": [["Ba", "2a", 0, 0, 0], ["La", "4e", 0, 0, 0.3172]], "relaxed_in": "r²SCAN", "starting_structure": "a calculated one from the Alexandria database"}, "values": {"mean_charges_e": null}, "ground_state": {"method": "r²SCAN", "program": "our DFT code", "energy_above_hull_meV_per_atom": 89, "magnetic_order": "ferromagnetic", "kind_of_order_is_decided_in_this_method": false}, "notes_on_the_results": {"notes": ["A run for this analysis departs from the ground state's: a moment differs by 0.20 μB. So one of the two isn't converged, or they are in different states. For that reason its figures, which follow, don't count as the crystal's values.", "Bader charges, in e, as each element's mean: Ba +0.52 and La −0.24.", "The density has maxima away from the nuclei, whose 0.03 electrons per formula unit belong to no atom.", "The atoms' regions have mean volumes, in Å³, of: Ba 40.4 and La 46.2.", "The remaining notes are on the crystal's structure and ground state.", "The magnetic order is undecided, since a rougher run with opposed spins, which are slight within the atomic spheres, ended near or below parallel spins and wasn't followed up. DFT often gives a metal weak moments that the real one lacks, so this one's may not be real."]}, "run_times": {"this_property": ["Our DFT code, r²SCAN single point with Bader charges, 2 runs (3 atoms, 1,600 k-points, spin-polarised): 42 s to 1.8 min each on 4 vCPUs."]}}